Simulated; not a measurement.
{"formula": "ZnTe", "space_group": "F-43m", "property": "Seebeck coefficient against doping and temperature", "of": {"carriers": "holes"}, "method": {"name": "Boltzmann equation at a constant relaxation time, on HSE06's bands with spin–orbit coupling, as our own script fitted them to its levels and r²SCAN's", "program": "The DFT code and BoltzTraP2 26.3.1", "known_error": "In our only tests with gaps over 1 eV in r²SCAN, on three oxides and TiCoSb, whose gaps reach 2.2 eV, it fell short of all 14 measured coefficients, typically by a third."}, "notes": ["BoltzTraP2 interpolated the bands from 111 k-points that symmetry leaves distinct, and misses further points near the edges by about 1 meV.", "Each mass is that of one parabolic band with as many holes and the same conductivity or Seebeck coefficient.", "While one sign of carrier conducts, the coefficient depends on how the relaxation time changes with energy, and not on its length. The second set of values has scattering in proportion to the density of states, which in doped crystals missed measurements by more, nearly always falling short, and sometimes had the wrong sign.", "The highest power factor is sought among the dopings of 10¹⁷ to 10²¹ per cm³ that give the coefficient the carriers' own sign, and leave the Fermi level within 0.5 eV of the gap.", "Doping only moves the Fermi level in the static crystal's bands, which is crude at 10²¹ per cm³. Phonon drag and polarons are left out, and whether the crystal can be so doped or so heated isn't calculated.", "The remaining notes are on the crystal's structure and ground state.", "The gap in r²SCAN+rVV10 is typically 20 to 30% too narrow, by our tests.", "With spin–orbit coupling a gap in r²SCAN+rVV10 is usually too narrow, so it needn't be nearer the real one than the gap without."], "structure": {"cell": {"a": 6.082}, "sites": [["Zn", "4a", 0, 0, 0], ["Te", "4c", 0.25, 0.25, 0.25]], "relaxed_in": "r²SCAN+rVV10", "starting_structure": "a measured one from the Crystallography Open Database"}, "values": {"net_doping_per_cm3": [1e+18, 1e+19, 1e+20, 1e+21], "seebeck_coefficient_microvolt_per_K": {"300 K": [450, 257, 96, 28], "600 K": [545, 348, 167, 56], "900 K": [604, 406, 218, 83]}, "seebeck_coefficient_with_scattering_by_density_of_states_microvolt_per_K": {"300 K": [396, 207, 61, 10], "600 K": [488, 292, 116, 21], "900 K": [542, 345, 159, 34]}, "conductivity_over_relaxation_time_1e18_per_ohm_m_s": {"300 K": [0.062, 0.61, 5.8, 46], "600 K": [0.058, 0.58, 5.6, 45], "900 K": [0.055, 0.54, 5.3, 44]}, "fermi_level_below_the_valence_band_top_eV": {"300 K": [-0.07, -0.01, 0.1, 0.41], "600 K": [-0.2, -0.07, 0.08, 0.4], "900 K": [-0.35, -0.17, 0.04, 0.39]}, "conductivity_mass_in_electron_masses": {"300 K": [0.46, 0.46, 0.49, 0.62], "600 K": [0.49, 0.49, 0.51, 0.62], "900 K": [0.52, 0.52, 0.53, 0.64]}, "seebeck_mass_in_electron_masses": {"300 K": [0.72, 0.72, 0.74, 0.93], "600 K": [0.75, 0.75, 0.77, 0.94], "900 K": [0.78, 0.79, 0.8, 0.96]}, "highest_power_factor_over_relaxation_time_1e10_W_per_m_K2_s": {"300 K": 5.6, "600 K": 16, "900 K": 31}, "doping_at_that_power_factor_per_cm3": {"300 K": 6e+19, "600 K": 2e+20, "900 K": 5e+20}, "seebeck_coefficient_at_that_power_factor_microvolt_per_K": {"300 K": 130, "600 K": 127, "900 K": 115}, "gap_of_these_bands_eV": 2.02}, "ground_state": {"method": "r²SCAN+rVV10", "program": "dft", "energy_above_hull_meV_per_atom": 0, "magnetic_order": "none"}, "notes_on_the_results": {"notes": ["The bands are r²SCAN's, corrected by a fit to HSE06's own levels at 58 k-points. Near the edges the fit misses a point that is left out of it by about 1 meV, on average.", "The bands have a gap of 2.02 eV, against a gap of 1.60 eV in r²SCAN with spin–orbit coupling.", "Within 0.3 eV of their top, the valence bands have maxima at Γ (one valley, shared by 2 bands)."]}, "run_times": {"this_property": ["r²SCAN single point, 2 runs (2 atoms): 2 s (6×6×6 k-mesh) and 2 s (9×9×9 k-mesh) on 4 vCPUs (Intel Xeon).", "r²SCAN single point with band energies, 2 runs (2 atoms, 6×6×6 k-mesh): 2 s (bands at 45 k-points) and 2 s (bands at 9 k-points) on 4 vCPUs (Intel Xeon).", "r²SCAN+SOC single point with band energies, 6 runs (2 atoms, 6×6×6 k-mesh): from 5 s (bands at 10 k-points) to 15 s (bands at 67 k-points) on 4 vCPUs, summing to 49 s.", "Gaussian-process model of a hybrid's correction to the bands, 3 runs: 1 s each on 4 vCPUs (AMD EPYC), summing to 3 s.", "HSE06+SOC single point with band energies, 2 runs (2 atoms, 5×5×5 k-mesh, light settings): 2.4 min (bands at 28 k-points) and 3.6 min (bands at 20 k-points) on 16 vCPUs (AMD EPYC).", "BoltzTraP2, band interpolation and Boltzmann transport (2 atoms, 10 bands, 111 irreducible k-points): 17 s on 4 vCPUs (AMD EPYC).", "BoltzTraP2, band interpolation and search for valleys (2 atoms, 10 bands, 111 irreducible k-points): 20 s on 4 vCPUs (AMD EPYC).", "Together these used 1.7 vCPU-hours."]}}